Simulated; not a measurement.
{"formula": "Ba4AgF10", "space_group": "R-3m", "property": "effective masses", "method": {"name": "r²SCAN without spin–orbit coupling or phonons, as the bare bands' conductivity masses, averaged over each edge's carriers at 300 K", "program": "The DFT code and BoltzTraP2 26.3.1", "known_error": "We have no test on magnets, whose masses depend strongly on the functional."}, "notes": ["A carrier's mass is the harmonic mean over directions.", "The distance to the next band is the least at one k-point, among the states within 0.1 eV of the edge.", "A density-of-states mass is that of one band with both spins which would hold as many carriers.", "The moments are held in their order, which a real crystal may have lost at 300 K. Another order, even of nearly the same energy, can halve or double a heavy mass.", "Values are capped at 50 mₑ. A heavier mass is only rough, and the interpolation's noise can make it far too light.", "Coordinates of k are in the reciprocal axes of the conventional cell.", "The remaining notes are on the crystal's structure and ground state.", "r²SCAN can choose the wrong magnetic order, or give one to a crystal that really has none."], "caution": "Some of these results are doubtful; see the notes after them.", "values": {"electron_mass_mₑ": 1.6, "electron_masses_by_direction_mₑ": {"in the ab plane": 1.1, "along c": "over 50"}, "electron_density_of_states_mass_mₑ": 1.2, "effective_density_of_conduction_states_at_300_K_per_cm3": 3.3e+19, "conduction_bottom_at": "zone-boundary point k = (0, 0, 1.5)", "distance_to_the_next_conduction_band_of_its_spin_eV": 4.79, "distance_to_the_conduction_bottom_of_the_other_spin_eV": 4.67, "hole_mass_mₑ": 2.5, "hole_masses_by_direction_mₑ": {"in the ab plane": 1.6, "along c": "over 50"}, "hole_density_of_states_mass_mₑ": 4.8, "effective_density_of_valence_states_at_300_K_per_cm3": 2.6e+20, "valence_top_at": "zone-boundary point k = (0, 0.5, 1)", "distance_to_the_next_valence_band_of_its_spin_eV": 0.18, "distance_to_the_valence_top_of_the_other_spin_eV": 0.33}, "structure": {"cell": {"a": 4.363, "c": 50.384}, "sites": [["Ag", "3a", 0, 0, 0], ["Ba", "6c", 0, 0, 0.2023], ["Ba", "6c", 0, 0, 0.3928], ["F", "6c", 0, 0, 0.0414], ["F", "6c", 0, 0, 0.149], ["F", "6c", 0, 0, 0.2559], ["F", "6c", 0, 0, 0.3427], ["F", "6c", 0, 0, 0.4466]], "relaxed_in": "r²SCAN", "starting_structure": "a calculated one from the Alexandria database"}, "ground_state": {"method": "r²SCAN", "program": "dft", "energy_above_hull_meV_per_atom": 55, "magnetic_order": "ferromagnetic", "kind_of_order_is_decided_in_this_method": false}, "notes_on_the_results": {"notes": ["Electrons, whose edge lies at the zone-boundary point k = (0, 0, 1.5): 1.08 mₑ in the ab plane and over 88000 along c, with a harmonic mean of 1.62. Their density-of-states mass, that of one band with both spins which would hold as many carriers as all their valleys do, is 1.20 mₑ. At the edge's own wavevector, the next band of its spin lies 4.86 eV higher. Among the states within 0.1 eV of the edge, that vertical distance falls to about 4.79 eV. The other spin's edge lies about 4.67 eV higher.", "Holes, whose edge lies at the zone-boundary point k = (0, 0.5, 1): 1.64 mₑ in the ab plane and over 16000 along c, with a harmonic mean of 2.46. Their density-of-states mass, that of one band with both spins which would hold as many carriers as all their valleys do, is 4.78 mₑ. At the edge's own wavevector, the next band of its spin lies 0.90 eV lower. Among the states within 0.1 eV of the edge, that vertical distance falls to about 0.18 eV. The other spin's edge lies about 0.33 eV lower.", "The gap of these bands, 0.16 eV, is well under HSE06's, 1.64, so their edges may be other states than the real ones, or have other shapes.", "The remaining notes are on the crystal's structure and ground state.", "The magnetic order is undecided, since the lowest states are too close to rank with confidence.", "Without a U, the gap in r²SCAN of a compound with moments on an open d shell can be several times too narrow."]}, "run_times": {"this_property": ["r²SCAN single point with band energies, 6 runs (15 atoms, 200 k-points, spin-polarised): from 10 s (bands at 2 k-points) to 58 s (bands at 320 k-points) on 16 vCPUs (AMD EPYC), summing to 2.9 min.", "BoltzTraP2, band interpolation and Boltzmann transport (15 atoms, 4 bands, 420 irreducible k-points): 5 s on 4 vCPUs (AMD EPYC).", "Together these used 47 vCPU-minutes."]}}